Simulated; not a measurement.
{"formula": "LaAuIn", "space_group": "P-62m", "property": "phonon-limited electrical resistivity", "method": {"name": "Harmonic phonons and their coupling to the electrons by linear response in PBEsol, with spin–orbit coupling, and then the Boltzmann equation, whose result our own script scales to the converged plasma energy", "program": "dft", "known_error": "In our tests on 16 heavy metals it gave 0.6 to 1.3 times the measured resistivities, and typically 0.85 times."}, "notes": ["The mesh of phonons stands for a supercell 13 Å wide. The electrons' smearing of 0.4 eV, with which the phonons were calculated, can hide a weak charge-density wave. For the sums over the Fermi surface, the phonons and their coupling were interpolated onto a much denser mesh.", "The resistivity that is given without an axis is the inverse of the conductivity's mean over directions, the mean free path is a mean too, and the plasma energy a root mean square.", "In our tests on 19 superconductors, which were without spin–orbit coupling, λ in PBEsol missed the value inferred from experiment by a factor of 1.4 on average.", "It's in PBEsol since we don't run r²SCAN's linear response with spin–orbit coupling."], "caution": "Some of these results are doubtful; see the notes after them.", "structure": {"cell": {"a": 7.835, "c": 4.305}, "sites": [["La", "3f", 0.4143, 0, 0], ["Au", "1a", 0, 0, 0], ["Au", "2d", "1/3", "2/3", 0.5], ["In", "3g", 0.7546, 0, 0.5]], "relaxed_in": "r²SCAN", "starting_structure": "a measured one from the Crystallography Open Database"}, "values": {"resistivity_300K_microohm_cm": 49, "resistivity_by_axis_300K_microohm_cm": {"a": 73, "c": 30}, "resistivity_rise_300K_percent_per_K": 0.34, "resistivity_77K_microohm_cm": 10, "resistivity_of_8nm_wire_along_best_of_three_axes_300K_microohm_cm": 38, "current_weighted_mean_free_path_300K_nm": 6.5, "drude_lifetime_300K_fs": 15, "electronic_thermal_conductivity_by_wiedemann_franz_300K_W_per_m_K": 15, "plasma_energy_eV": 2.6, "plasma_energy_by_axis_eV": {"a": 2.0, "c": 3.5}, "root_mean_square_fermi_speed_1e6_m_per_s": 0.37, "states_of_both_spins_at_fermi_level_per_eV_per_atom": 0.45, "electron_phonon_coupling_lambda": 0.26, "transport_electron_phonon_coupling": 0.28, "phonon_energy_below_which_half_of_the_transport_coupling_lies_meV": 9.5, "phonon_energy_below_which_half_of_the_resistivity_at_77K_lies_meV": 8.9}, "ground_state": {"method": "r²SCAN", "program": "dft", "energy_above_hull_meV_per_atom": 0, "magnetic_order": "none"}, "notes_on_the_results": {"notes": ["The values aren't for the structure given, but for the one to which it relaxes again in PBEsol without spin–orbit coupling, where its volume is 3.5% smaller.", "In μΩ cm, the resistivity is 1207 times the transport coupling, λ_tr, over the square of the plasma energy in eV, times 0.99 for how fully 300 K excites the phonons, and times 0.99 for the rest: the current favours the states that scatter least, and the bands change within kT of the Fermi level. The rise with temperature and the value at 77 K are by Ziman's formula, which at 77 K lay 10 to 80% above the full Boltzmann equation in our tests.", "The wire is a square one along c, the best of three directions at right angles, whose walls scatter every electron diffusely. Wires in other directions may differ: in our two tests on cubic metals, they gave up to 7% more in NiAl, and about twice as much in ReO₃.", "The mean free path isn't scaled to the converged plasma energy, and its convergence with the mesh for the Fermi surface wasn't checked. With an eighth of the points on the mesh for the Fermi surface, the resistivity comes out within 1%, and the wire's differs by under 1%. The full mesh's density of states is within 3% of the converged one. The phonons' own mesh wasn't refined. At q = (0, 0, 0.5) and q = (0.5, 0, 0.5) in the reciprocal axes of the cell that is given, where a distortion would double the primitive cell, the phonons are merely interpolated, so an instability there could be missed.", "The remaining notes are on the crystal's structure and ground state.", "Learned potentials relaxed some other structures of this formula and put them higher, and DFT didn't calculate them, so one may still be lower."]}, "run_times": {"this_property": ["PBEsol single point, 2 runs (9 atoms): 9 s (54 k-points) and 19 s (588 k-points) on 4 vCPUs (AMD EPYC).", "PBEsol relaxation (9 atoms, 225 k-points, 5 steps): 18 s on 4 vCPUs (AMD EPYC).", "PBEsol+SOC DFPT electron–phonon coupling with its ground state, Boltzmann resistivity and Eliashberg equations (9 atoms, 324 k-points, 12-point q-mesh, 6,144-point fine k- and q-mesh): 53 min on 60 vCPUs (Intel Xeon).", "Together these used 53 vCPU-hours."]}}